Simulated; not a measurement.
{"formula": "YFe4As12", "space_group": "Im-3", "property": "plasma frequency and Fermi velocity", "method": {"name": "r²SCAN", "program": "The DFT code and BoltzTraP2 26.3.1", "known_error": "In our tests on 28 metals, its plasma frequencies missed the measured ones by 13% in the median and were mostly too high, most of all in the magnets Fe and FeSn, at 1.7 and 2.6 times the measured."}, "notes": ["BoltzTraP2 interpolated the bands from 45 irreducible k-points. The sums over the Fermi surface are at 300 K, without spin–orbit coupling. The plasma frequency is Drude's, unscreened. All electrons are taken to have one mean free path λ, which isn't calculated. Correlations that make electrons heavier are left out.", "These are the figures of the magnetic order that is given, and can change much with that order.", "The remaining notes are on the crystal's structure and ground state.", "r²SCAN puts the magnetic metals Cr, Fe and Co too low in energy beside many of their compounds, so one that has been made can seem unstable, most of all where that element is among its competing phases.", "r²SCAN can give a metal moments that are too large, or that the real one lacks, and can choose the wrong order."], "caution": "The crystal's structure or ground state is in some doubt; see the notes after the results.", "values": {"plasma_frequency_eV": 1.31, "rms_fermi_velocity_1e5_m_per_s": 1.98, "resistivity_times_mean_free_path_1e-16_ohm_m2": 64.2, "spin_polarisation_of_current_percent": -63}, "structure": {"cell": {"a": 8.277}, "sites": [["Y", "2a", 0, 0, 0], ["Fe", "8c", 0.25, 0.25, 0.25], ["As", "24g", 0, 0.154, 0.3421]], "relaxed_in": "r²SCAN", "starting_structure": "a calculated one from the Alexandria database"}, "ground_state": {"method": "r²SCAN", "program": "dft", "energy_above_hull_meV_per_atom": 25, "magnetic_order": "ferromagnetic", "kind_of_order_is_decided_in_this_method": false}, "notes_on_the_results": {"notes": ["The mean plasma frequency is 0.56 eV for the majority spin and 1.19 eV for the minority spin, which add in squares. In these sums the two spins have 0.01 and 0.27 states per eV and atom, with root-mean-square velocities of 6.12 and 1.81 × 10⁵ m/s. With one relaxation time, the current's spin polarisation is 63%, in favour of the minority spin.", "The remaining notes are on the crystal's structure and ground state.", "The magnetic order is undecided, since the lowest states are too close to rank with confidence."]}, "run_times": {"this_property": ["r²SCAN single point with band energies, 3 runs (17 atoms, 432 k-points, spin-polarised): from 32 s (bands at 45 k-points) to 1.9 min (bands at 320 k-points) on 16 vCPUs (Intel Xeon), summing to 3.0 min.", "BoltzTraP2, band interpolation and Boltzmann transport, 2 runs (17 atoms, 11 bands): 6 s (23 irreducible k-points) and 6 s (45 irreducible k-points) on 4 vCPUs (AMD EPYC).", "Together these used 49 vCPU-minutes."]}}